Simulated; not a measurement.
{"formula": "CrB2", "space_group": "P6/mmm", "property": "relaxed structure and ground state", "method": {"name": "optB86b-vdW", "program": "VASP 6.6.1", "in_general": "The crystal is relaxed with density functional theory in VASP, a plane-wave PAW code, using optB86b-vdW, a nonlocal van der Waals functional, with spin. DFT starts from a learned potential's guess (PET-MAD or PET-OMat) where that lies near the starting structure, and from the starting structure too where the guess goes far. A few collinear magnetic orders are tried wherever a moment survives, and the relaxation keeps the starting symmetry unless such an order lowers it. All this is at 0 K, for perfectly ordered crystals, without zero-point energy, spin–orbit coupling or a Hubbard U. VASP gives the energies, forces and stresses, and our own optimiser moves the atoms and the cell, with the stress corrected for the finite cutoff.", "caveats": ["This functional's exchange is a GGA's, which makes a magnetic insulator's gap far too narrow, or closes it. In our test rev-vdW-DF2 gave NiCl₂ 1.0 eV, where HSE06 gave 4.2."]}, "notes": ["This functional's exchange is a GGA's, which makes a magnetic insulator's gap far too narrow, or closes it. In our test rev-vdW-DF2 gave NiCl₂ 1.0 eV, where HSE06 gave 4.2."], "caution": "Some of these results are doubtful; see the notes after them.", "structure": {"cell": {"a": 2.95, "c": 3.039}, "sites": [["Cr", "1a", 0, 0, 0], ["B", "2d", "1/3", "2/3", 0.5]], "relaxed_in": "optB86b-vdW", "starting_structure": "a measured one from the Crystallography Open Database", "before_relaxation": {"space_group": "P6/mmm", "cell": {"a": 2.97, "c": 3.07}, "sites": [["Cr", "1a", 0, 0, 0], ["B", "2d", "1/3", "2/3", 0.5]]}}, "values": {"volume_Å3_per_atom": 7.64, "density_g_per_cm3": 5.34, "formation_energy_eV_per_atom": -0.35, "band_gap_eV": 0.0, "magnetic_order": "antiferromagnetic", "net_spin_moment_μB_per_formula_unit": 0.0, "largest_atomic_spin_moment_μB": 1.17}, "measured": ["Measured at an unlisted temperature: a = 2.970 Å and c = 3.070 Å (Post et al., Acta Metallurgica, 1954; COD 1510641). The relaxed volume is 2.3% smaller."], "notes_on_the_results": {"notes": ["Relaxed CrB₂: space group P6/mmm, 3 atoms in the primitive cell, 7.64 Å³ per atom, 5.34 g/cm³", "Neighbours: Cr has 12 B at 2.28 Å and 8 Cr (6 at 2.95 and 2 at 3.04 Å). B has 3 B at 1.70 Å and 6 Cr at 2.28 Å.", "Formation energy: −0.350 eV per atom, from antiferromagnetic bcc Cr (space group Im-3m) and α-rhombohedral B (space group R-3m).", "Magnetism: antiferromagnetic, with no net moment. Spins are opposed in 2/3 of the Cr–Cr pairs at 2.95 Å and in none at 3.04 Å. The spins form (110) layers 1.5 Å apart, two up and two down. The moments within atomic spheres, whose radii are about 0.4 of each atom's shortest bond and so grow with it, are Cr ±1.17 μB.", "This is the lowest state found from 13 collinear starts. On the structure relaxed from parallel spins, rougher runs with fewer k-points give the states these energies in meV per Cr, by the share of Cr–Cr pairs that are opposed: this order (2/3 at 2.96 Å, none at 3.02 Å and 1/3 at 5.12 Å), −41; 2/3 at 2.96 Å, none at 3.02 Å and 2/3 at 5.12 Å, −34; 1/3 at 2.96 Å, all at 3.02 Å and 2/3 at 5.12 Å, −2.4; parallel, 0. With each relaxed and with the full k-points, this state lies 42 meV per Cr below parallel spins. The list leaves out further states, from +8.5 up.", "By our own fit to the orders' energies, the couplings compete. So a non-collinear order, which this search leaves out, is likely to be lower.", "Band gap (optB86b-vdW): none, so it is a metal. The density of states at the Fermi level, averaged over about 0.1 eV, is 0.48 per eV per atom."]}, "run_times": {"this_calculation": ["VASP, optB86b-vdW single point, 23 runs: from 8 s (3 atoms, 11×11×11 k-mesh, light settings) to 11 min (12 atoms, 2,000 k-points, spin-polarised) on 16 vCPUs, summing to 39 min.", "The learned potential PET-OMat, finite-difference Hessian to precondition DFT's relaxation, 10 runs: from 8 s (12 atoms) to 11 s (6 atoms) on 4 vCPUs, summing to 93 s.", "VASP, optB86b-vdW relaxation, 10 runs (spin-polarised): from 97 s (6 atoms, 500 k-points, 3 steps) to 23 min (12 atoms, 2,000 k-points, 4 steps) on 16 vCPUs, summing to 76 min.", "VASP, optB86b-vdW single point with band energies (12 atoms, 2,000 k-points, bands at 232 k-points, spin-polarised): 10 min on 16 vCPUs (Intel Xeon).", "Together these used 33 vCPU-hours."]}}